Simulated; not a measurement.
{"formula": "KLiHfCl6", "space_group": "P-31c", "property": "effective masses", "method": {"name": "r²SCAN+rVV10 without spin–orbit coupling or phonons, as the bare bands' conductivity masses, averaged over each edge's carriers at 300 K", "program": "The DFT code and BoltzTraP2 26.3.1"}, "notes": ["A carrier's mass is the harmonic mean over directions.", "The distance to the next band is the least at one k-point, among the states within 0.1 eV of the edge.", "The remaining notes are on the crystal's structure and ground state.", "The gap of a halide in r²SCAN+rVV10 is typically 25 to 35% too narrow, by our tests."], "caution": "Some of these results are doubtful; see the notes after them.", "values": {"electron_mass_mₑ": 17, "electron_masses_by_direction_mₑ": {"in the ab plane": 18, "along c": 15}, "electron_density_of_states_mass_mₑ": 17, "effective_density_of_conduction_states_at_300_K_per_cm3": 1.8e+21, "conduction_bottom_at": "Γ", "distance_to_the_next_conduction_band_eV": 0.0, "hole_mass_mₑ": 15, "hole_masses_by_direction_mₑ": {"in the ab plane": 14, "along c": 20}, "hole_density_of_states_mass_mₑ": 24, "effective_density_of_valence_states_at_300_K_per_cm3": 3e+21, "valence_top_at": "M", "distance_to_the_next_valence_band_eV": 0.0}, "structure": {"cell": {"a": 6.496, "c": 13.368}, "sites": [["K", "2b", 0, 0, 0], ["Li", "2c", "1/3", "2/3", 0.25], ["Hf", "2d", "2/3", "1/3", 0.25], ["Cl", "12i", 0.0109, 0.3745, 0.6439]], "relaxed_in": "r²SCAN+rVV10", "starting_structure": "a calculated one from the Alexandria database"}, "ground_state": {"method": "r²SCAN+rVV10", "program": "dft", "energy_above_hull_meV_per_atom": 18, "magnetic_order": "none"}, "notes_on_the_results": {"notes": ["With spin–orbit coupling the conduction bottom is at H, so the electrons' masses may differ from these.", "With spin–orbit coupling the valence top is at Γ, so the holes' masses may differ from these."], "on_the_method": {"known_error": "We have no test on bands as narrow as its electrons' and holes', whose masses depend strongly on the functional, and whose real carriers often hop as small polarons."}}, "run_times": {"this_property": ["r²SCAN+rVV10 single point with band energies, 5 runs (18 atoms, 32 k-points): from 13 s (bands at 20 k-points) to 64 s (bands at 320 k-points) on 16 vCPUs (Intel Xeon), summing to 3.0 min.", "BoltzTraP2, band interpolation and Boltzmann transport (18 atoms, 18 bands, 381 irreducible k-points): 6 s on 4 vCPUs (Intel Xeon).", "Together these used 49 vCPU-minutes."]}}